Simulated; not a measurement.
{"formula": "Sr2Cu3O5", "space_group": "Cmmm", "property": "core-level shift in X-ray photoemission", "of": {"line": "Sr 3d", "reference": "strontium, in space group 225"}, "method": {"name": "r²SCAN without spin–orbit coupling, with a core electron taken out of one atom in a supercell of 80 atoms, and the valence electrons relaxed (ΔSCF). Our own script subtracts the reference crystal's result", "program": "VASP 6.6.1, with our DFT code and pydefect 0.10.1 for a charged supercell's images", "known_error": "Our only tests on magnets were ten lines of Fe, Co, Ni, NiO, Co₃Sn₂S₂, CuBi₂O₄ and VN (to which r²SCAN gives moments), of which divalent Cu's lay 1.5 eV below the measured one, and the others from 0.7 below to 0.4 above, while in ionic oxides without moments most lines were about 1 eV too high."}, "notes": ["The hole leaves the supercell charged. The screening part includes a correction of +0.28 eV for its periodic images, with the electrons' permittivity of 3.8 to 11.9 that our DFT code gives in PBEsol+U.", "Counted from the valence band's top, as the known error's measurements of such crystals are too, a shift tells as much of that top as of the atom's charge. Counted from the Fermi level, as most spectra are, the line would lie higher by up to that top's real distance from the conduction band. The top is r²SCAN's, whose error differs between kinds of state, so a small shift between two crystals with unlike tops may be the functional's.", "A positive shift is a higher binding energy than the reference's. The initial-state part is from the level's depth in the ground state, and the screening part is positive where the hole is screened less well than in the reference. Satellites, vibrations and surfaces are left out.", "The level's depth is from the crystal's own cell, and the screening part from two runs of the supercell with the same settings, with the hole and without. There the hole's atom is a species of its own, and the others may have softer PAW files.", "The reference was calculated at its measured structure.", "The remaining notes are on the crystal's structure and ground state.", "r²SCAN can choose the wrong magnetic order, or give one to a crystal that really has none."], "caution": "The crystal's structure or ground state is in some doubt; see the notes after the results.", "values": {"binding_energy_from_the_valence_band_top_eV": 131.74, "binding_energy_shift_eV": -2.46, "initial_state_part_eV": -3.81, "screening_part_eV": 1.35, "counted_from": "the valence band's top", "reference_counted_from": "the Fermi level"}, "structure": {"cell": {"a": 3.916, "b": 19.346, "c": 3.473}, "sites": [["Sr", "4i", 0, 0.1017, 0], ["Cu", "2c", 0.5, 0, 0.5], ["Cu", "4j", 0, 0.3009, 0.5], ["O", "2d", 0, 0, 0.5], ["O", "4j", 0, 0.203, 0.5], ["O", "4j", 0, 0.3998, 0.5]], "relaxed_in": "r²SCAN", "starting_structure": "a calculated one from the Materials Project"}, "ground_state": {"method": "r²SCAN", "program": "our DFT code", "energy_above_hull_meV_per_atom": 7, "magnetic_order": "antiferromagnetic"}, "notes_on_the_results": {"notes": ["The spins were started in the crystal's antiferromagnetic order. The reference, strontium, is calculated with no moments allowed, so any shift includes what the moments themselves do.", "The remaining notes are on the crystal's structure and ground state.", "Learned potentials relaxed some other structures of this formula and put them higher, and DFT didn't calculate them, so one may still be lower.", "Without a U, the gap in r²SCAN of a compound with moments on an open d shell can be several times too narrow."]}, "run_times": {"this_property": ["Our DFT code, PBEsol+U DFPT permittivity and Born charges with their ground state (20 atoms, 120 k-points, further k-points of its own for the field's response, spin-polarised): 2.0 min on 16 vCPUs (AMD EPYC).", "pydefect, image-charge correction: 2 s on 4 vCPUs (AMD EPYC).", "Its runs, timed or not, include those on its reference."]}}